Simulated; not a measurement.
{"formula": "TlFeF3", "space_group": "Cmmm", "property": "infrared spectrum", "method": {"name": "r²SCAN+U (U = 2.5 eV on Fe), from the harmonic vibrations at Γ and the Born charges, with those charges from Berry phases, and with the electronic permittivity in HSE06", "program": "dft", "known_error": "In our tests of r²SCAN on 200 measured infrared and Raman lines of 41 crystals, half of the frequencies were within 1.6% and nine in ten within 7%, soft ones worst, but no intensity was compared with a measurement; none of those tests was on a magnet."}, "notes": ["In our tests HSE06's electronic permittivity was 5% below the measured one in MnO, and 7 to 25% below PBEsol+U's in four oxides.", "Only a few kinds of bond are examined in naming a mode's motion, so it may also stretch others.", "The lines are at their harmonic, transverse frequencies. Stability away from Γ wasn't calculated. Intensities are areas, averaged over directions and for a mole of the formula as it's written. A relative one has the largest as 100, and is null where symmetry forbids the line. Brackets give the direction of the field that is absorbed. Only the main shares of the kinetic energy are given.", "The values leave out spin–orbit coupling.", "The remaining notes are on the crystal's structure and ground state.", "In our tests on five chlorides and bromides, the gap in r²SCAN with a U was up to 1.5 eV too narrow. We have tested no fluoride, whose gap may be several eV too narrow.", "With spin–orbit coupling a gap in r²SCAN+U is usually too narrow, so it needn't be nearer the real one than the gap without.", "r²SCAN+U can choose the wrong magnetic order, or give one to a crystal that really has none.", "With a U, an order of the d orbitals can distort a crystal far more than it really does."], "caution": "Some of these results are doubtful; see the notes after them.", "structure": {"cell": {"a": 5.764, "b": 5.97, "c": 4.247}, "sites": [["Tl", "2a", 0, 0, 0], ["Fe", "2c", 0.5, 0, 0.5], ["F", "2b", 0.5, 0, 0], ["F", "4f", 0.25, 0.25, 0.5]], "relaxed_in": "r²SCAN+U (U = 2.5 eV on Fe)", "starting_structure": "a calculated one from the Materials Cloud three-dimensional crystals database, as copied in the data set Massive Atomic Diversity"}, "values": {"infrared_active_lines": 11, "strongest_line_cm-1": 183, "its_intensity_km_per_mol": 190, "total_intensity_km_per_mol": 1322, "highest_polar_longitudinal_frequency_cm-1": 471, "lines": [{"frequency_cm-1": 65, "symmetry": "B2u (∥ b)", "relative_intensity": 40, "raman_active": false, "kinetic_energy": "F 42%, Tl 35%, Fe 23%"}, {"frequency_cm-1": 71, "symmetry": "B3u (∥ a)", "relative_intensity": 46, "raman_active": false, "kinetic_energy": "F 43%, Tl 35%, Fe 23%"}, {"frequency_cm-1": 76, "symmetry": "B1u (∥ c)", "relative_intensity": 35, "raman_active": false, "kinetic_energy": "F 40%, Tl 35%, Fe 25%"}, {"frequency_cm-1": 141, "symmetry": "B3u (∥ a)", "relative_intensity": 55, "raman_active": false, "kinetic_energy": "F 72%, Fe 27%"}, {"frequency_cm-1": 144, "symmetry": "B2u (∥ b)", "relative_intensity": 18, "raman_active": false, "kinetic_energy": "F 90%"}, {"frequency_cm-1": 164, "symmetry": "Au", "relative_intensity": null, "raman_active": false, "kinetic_energy": "F 100%"}, {"frequency_cm-1": 176, "symmetry": "B3u (∥ a)", "relative_intensity": 58, "raman_active": false, "kinetic_energy": "F 83%, Fe 17%"}, {"frequency_cm-1": 183, "symmetry": "B1u (∥ c)", "relative_intensity": 100, "raman_active": false, "kinetic_energy": "F 60%, Fe 40%"}, {"frequency_cm-1": 187, "symmetry": "B2u (∥ b)", "relative_intensity": 83, "raman_active": false, "kinetic_energy": "F 68%, Fe 31%"}, {"frequency_cm-1": 360, "symmetry": "B1u (∥ c)", "relative_intensity": 82, "raman_active": false, "kinetic_energy": "F 83%, Fe 17%", "motion": "stretches Fe–F"}, {"frequency_cm-1": 383, "symmetry": "B3u (∥ a)", "relative_intensity": 87, "raman_active": false, "kinetic_energy": "F 85%, Fe 15%", "motion": "stretches Fe–F"}, {"frequency_cm-1": 406, "symmetry": "B2u (∥ b)", "relative_intensity": 92, "raman_active": false, "kinetic_energy": "F 82%, Fe 18%", "motion": "stretches Fe–F"}]}, "ground_state": {"method": "r²SCAN+U", "program": "dft", "energy_above_hull_meV_per_atom": 0, "magnetic_order": "antiferromagnetic"}, "notes_on_the_results": {"notes": ["By symmetry, the optical modes are 3B1u + 4B2u + 4B3u, seen in infrared spectra alone; and Au, seen in neither.", "The second strongest line, at 406 cm⁻¹, is 92% as strong as the strongest, so a small error could make them change places.", "The Born charges, as means over directions and each element's atoms, are 1.88 for Tl, 2.43 for Fe and −1.44 for F.", "The remaining notes are on the crystal's structure and ground state.", "The crystal's relaxation began in space group Pm-3m with 5 atoms in the primitive cell, and didn't keep that symmetry."]}, "run_times": {"this_property": ["r²SCAN+U finite-difference Γ-point phonons with their ground state (10 atoms, 5×5×5 k-mesh, spin-polarised): 1.8 min on 16 vCPUs (AMD EPYC).", "r²SCAN+U single point with Berry-phase polarisation, 6 runs (10 atoms, 5×5×5 k-mesh, spin-polarised): 11 to 44 s each on 4 vCPUs (AMD EPYC), summing to 2.4 min.", "r²SCAN+U single point with Berry-phase polarisation, 3 runs (10 atoms, 5×5×5 k-mesh, spin-polarised): 23 to 30 s each on 16 vCPUs, summing to 79 s.", "HSE06 single point (10 atoms, 3×3×3 k-mesh, spin-polarised): 43 s on 16 vCPUs (AMD EPYC).", "HSE06 DFPT permittivity and Born charges with their ground state (10 atoms, 3×3×3 k-mesh, further k-points of its own for the field's response, spin-polarised): 2.5 min on 16 vCPUs (AMD EPYC).", "Together these used 1.8 vCPU-hours."]}}